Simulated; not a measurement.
{"formula": "Tl3Co2Br8", "space_group": "P-1", "property": "electric field gradients and quadrupole couplings", "method": {"name": "r²SCAN+U+rVV10 (U = 2.3 eV on Co)", "program": "dft", "known_error": "In our tests on 74 crystals, none a known magnet or with a U, 83 quadrupole couplings lay typically 10% from the measured ones, but small ones can be far off, and in four salts with nearly degenerate d orbitals Fe's Mössbauer splittings were mostly 1.6 to 3 times too large."}, "notes": ["The gradients are for atoms at rest. Vzz is the tensor's principal value of largest size. A coupling is the size of eQVzz/h, for the isotope's tabulated quadrupole moment Q (Stone, IAEA, INDC(NDS)-0833, 2021). A site's number counts its element's sites in the structure's order.", "Spin–orbit coupling is left out, which can move the gradients at and beside Tl. In our tests it moved some heavy elements' by next to nothing, and Bi's in Bi₂Se₃ by over half.", "We haven't compared a gradient at Tl1 and Tl2 with measurement, so the known error doesn't cover it.", "The gradients are those of the magnetic state, whose order, uneven filling of the orbitals or slight distortion can give a site a gradient or an asymmetry that the structure's symmetry forbids. Where it makes a site's atoms differ, the largest is given. An NQR line leaves out the hyperfine field of that order, which would split it.", "The remaining notes are on the crystal's structure and ground state.", "r²SCAN+U+rVV10 can choose the wrong magnetic order, or give one to a crystal that really has none.", "With a U, an order of the d orbitals can distort a crystal far more than it really does."], "caution": "Some of these results are doubtful; see the notes after them.", "structure": {"cell": {"a": 7.473, "b": 7.529, "c": 9.395, "alpha": 88.3, "beta": 67.79, "gamma": 60.59}, "sites": [["Tl", "1a", 0, 0, 0], ["Tl", "2i", 0.3375, 0.8807, 0.3906], ["Co", "2i", 0.2049, 0.3948, 0.2135], ["Br", "2i", 0.0024, 0.7609, 0.3009], ["Br", "2i", 0.04, 0.7406, 0.6969], ["Br", "2i", 0.3418, 0.3686, 0.936], ["Br", "2i", 0.49, 0.2137, 0.309]], "relaxed_in": "r²SCAN+U+rVV10 (U = 2.3 eV on Co)", "starting_structure": "a calculated one from the Alexandria database"}, "values": {"sites": {"Tl1": {"Vzz_1e21_V_per_m2": -10.7, "asymmetry": 0.28}, "Tl2": {"Vzz_1e21_V_per_m2": -6.96, "asymmetry": 0.85}, "Co": {"Vzz_1e21_V_per_m2": -1.52, "asymmetry": 0.77, "isotope": "59Co", "quadrupole_coupling_size_MHz": 15.4, "highest_NQR_line_MHz": 3.1}, "Br1": {"Vzz_1e21_V_per_m2": 20.9, "asymmetry": 0.25, "Vzz_axis": "at 16° to its shortest bond (to Co)", "isotope": "79Br", "quadrupole_coupling_size_MHz": 156, "highest_NQR_line_MHz": 78.9}, "Br2": {"Vzz_1e21_V_per_m2": 15.2, "asymmetry": 0.2, "Vzz_axis": "towards a neighbouring Co", "isotope": "79Br", "quadrupole_coupling_size_MHz": 114, "highest_NQR_line_MHz": 57.1}, "Br3": {"Vzz_1e21_V_per_m2": 31.3, "asymmetry": 0.25, "Vzz_axis": "at 13° to its shortest bond (to Co)", "isotope": "79Br", "quadrupole_coupling_size_MHz": 233, "highest_NQR_line_MHz": 118}, "Br4": {"Vzz_1e21_V_per_m2": 14.5, "asymmetry": 0.35, "Vzz_axis": "towards a neighbouring Co", "isotope": "79Br", "quadrupole_coupling_size_MHz": 108, "highest_NQR_line_MHz": 55.0}}}, "ground_state": {"method": "r²SCAN+U+rVV10", "program": "dft", "energy_above_hull_meV_per_atom": 98, "magnetic_order": "ferromagnetic", "kind_of_order_is_decided_in_this_method": false}, "notes_on_the_results": {"notes": ["By Löwdin's projections, Br1's p orbital along the axis of Vzz holds 1.70 electrons, and the two across it 1.86 each on average; Br2's p orbital along the axis of Vzz holds 1.74 electrons, and the two across it 1.84 each on average; Br3's p orbital along the axis of Vzz holds 1.63 electrons, and the two across it 1.91 each on average. These counts move charge from anions to cations, so they compare only between sites with like neighbours, and to about 0.03 electron. In our tests such counts followed large changes of a gradient, but not always those of about 10%.", "At Tl1, Tl2 and Co, a coarser mesh of k-points may change the gradient by up to a quarter, or by 0.04 × 10²¹ V/m² where it is small.", "Where the asymmetry is near 1, Vzz's sign and axis say little.", "The remaining notes are on the crystal's structure and ground state.", "The crystal's relaxation began in space group C2/m with 13 atoms in the primitive cell, and didn't keep that symmetry.", "The magnetic order is undecided, since the lowest states are too close to rank with confidence.", "The electrons with a U may settle in several states, and this is the lowest that a search found in this cell.", "The ground state's Fermi level lies about 0.3 eV below a gap of about 2.4 eV, with 1 hole between them for every 13 atoms.", "The crystal comes out as a metal with its U, which suits insulators: a U favours moments, and an order of charges or orbitals that would open a gap can be missed."]}, "run_times": {"this_property": ["r²SCAN+U+rVV10 single point with electric field gradients, 2 runs (26 atoms, spin-polarised): 5.0 min (80 k-points) and 6.4 min (144 k-points) on 16 vCPUs (Intel Xeon).", "r²SCAN+U+rVV10 single point (26 atoms, 120 k-points, spin-polarised): 5.8 min on 16 vCPUs (Intel Xeon).", "Together these used 4.6 vCPU-hours."]}}